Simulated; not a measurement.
{"formula": "La12SnGe4S28", "space_group": "P1", "property": "electric field gradients and quadrupole couplings", "method": {"name": "r²SCAN", "program": "dft", "known_error": "In our tests on 74 crystals, 83 quadrupole couplings of various elements lay typically 10% from the measured ones, and within 25% four times in five, though small ones can be far off."}, "notes": ["The gradients are for atoms at rest. Vzz is the tensor's principal value of largest size. A coupling is the size of eQVzz/h, for the isotope's tabulated quadrupole moment Q (Stone, IAEA, INDC(NDS)-0833, 2021). A site's number counts its element's sites in the structure's order.", "Spin–orbit coupling is left out, which can move the gradients at and beside Sn. In our tests it moved some heavy elements' by next to nothing, and Bi's in Bi₂Se₃ by over half.", "The remaining notes are on the crystal's structure and ground state.", "The gap in r²SCAN is typically 20 to 30% too narrow, by our tests."], "caution": "Some of these results are doubtful; see the notes after them.", "structure": {"cell": {"a": 10.39, "b": 11.766, "c": 11.932, "alpha": 119.5, "beta": 115.82, "gamma": 90.01}, "sites": [["La", "1a", 0, 0, 0], ["La", "1a", 0.008, 0.4937, 0.0226], ["La", "1a", 0.247, 0.6051, 0.7129], ["La", "1a", 0.2639, 0.099, 0.7378], ["La", "1a", 0.3536, 0.3717, 0.2502], ["La", "1a", 0.3641, 0.8495, 0.2355], ["La", "1a", 0.4748, 0.7794, 0.5913], ["La", "1a", 0.4961, 0.3056, 0.6118], ["La", "1a", 0.7628, 0.7997, 0.1346], ["La", "1a", 0.7839, 0.3177, 0.1437], ["La", "1a", 0.8926, 0.2478, 0.4988], ["La", "1a", 0.9014, 0.7273, 0.4876], ["Sn", "1a", 0.1304, 0.0617, 0.3689], ["Ge", "1a", 0.461, 0.4621, 0.0342], ["Ge", "1a", 0.4643, 0.9663, 0.0372], ["Ge", "1a", 0.7893, 0.0478, 0.696], ["Ge", "1a", 0.8018, 0.5544, 0.7063], ["S", "1a", 0.0129, 0.0092, 0.7671], ["S", "1a", 0.0264, 0.5206, 0.792], ["S", "1a", 0.0362, 0.2956, 0.1024], ["S", "1a", 0.0428, 0.8266, 0.1298], ["S", "1a", 0.2125, 0.2973, 0.6109], ["S", "1a", 0.2205, 0.8123, 0.6296], ["S", "1a", 0.2363, 0.3467, 0.9524], ["S", "1a", 0.2391, 0.8533, 0.9581], ["S", "1a", 0.2887, 0.1362, 0.2869], ["S", "1a", 0.2976, 0.6352, 0.2755], ["S", "1a", 0.3698, 0.0207, 0.5212], ["S", "1a", 0.3922, 0.5184, 0.5429], ["S", "1a", 0.4553, 0.6423, 0.0223], ["S", "1a", 0.4702, 0.1573, 0.049], ["S", "1a", 0.5416, 0.3155, 0.8894], ["S", "1a", 0.545, 0.8206, 0.8936], ["S", "1a", 0.605, 0.5009, 0.2585], ["S", "1a", 0.6089, 0.0032, 0.2625], ["S", "1a", 0.6498, 0.3673, 0.4816], ["S", "1a", 0.6494, 0.8598, 0.4727], ["S", "1a", 0.7054, 0.0434, 0.8375], ["S", "1a", 0.7301, 0.5544, 0.8574], ["S", "1a", 0.7947, 0.2366, 0.7024], ["S", "1a", 0.7958, 0.7363, 0.7005], ["S", "1a", 0.8672, 0.5966, 0.1986], ["S", "1a", 0.8877, 0.0976, 0.2103], ["S", "1a", 0.9558, 0.476, 0.4604], ["S", "1a", 0.9787, 0.9885, 0.4561]], "relaxed_in": "r²SCAN", "starting_structure": "a guess, made by putting other elements into another crystal's structure, and relaxing or resizing it with learned potentials"}, "values": {"sites": {"La1": {"Vzz_1e21_V_per_m2": 7.16, "asymmetry": 0.73, "Vzz_axis": "at 70° to its shortest bond (to S)", "isotope": "139La", "quadrupole_coupling_size_MHz": 35.7, "highest_NQR_line_MHz": 7.21}, "La2": {"Vzz_1e21_V_per_m2": 9.43, "asymmetry": 0.71, "Vzz_axis": "at 53° to its shortest bond (to S)", "isotope": "139La", "quadrupole_coupling_size_MHz": 47.0, "highest_NQR_line_MHz": 9.52}, "La3": {"Vzz_1e21_V_per_m2": 7.8, "asymmetry": 0.52, "Vzz_axis": "at 78° to its shortest bond (to S)", "isotope": "139La", "quadrupole_coupling_size_MHz": 38.9, "highest_NQR_line_MHz": 8.09}, "La4": {"Vzz_1e21_V_per_m2": -9.67, "asymmetry": 0.72, "Vzz_axis": "at 32° to its shortest bond (to S)", "isotope": "139La", "quadrupole_coupling_size_MHz": 48.1, "highest_NQR_line_MHz": 9.74}, "La5": {"Vzz_1e21_V_per_m2": 8.12, "asymmetry": 0.62, "Vzz_axis": "at 61° to its shortest bond (to S)", "isotope": "139La", "quadrupole_coupling_size_MHz": 40.4, "highest_NQR_line_MHz": 8.31}, "La6": {"Vzz_1e21_V_per_m2": -8.22, "asymmetry": 0.94, "Vzz_axis": "at 33° to its shortest bond (to S)", "isotope": "139La", "quadrupole_coupling_size_MHz": 40.9, "highest_NQR_line_MHz": 7.95}, "La7": {"Vzz_1e21_V_per_m2": 8.65, "asymmetry": 0.92, "Vzz_axis": "at 89° to its shortest bond (to S)", "isotope": "139La", "quadrupole_coupling_size_MHz": 43.1, "highest_NQR_line_MHz": 8.4}, "La8": {"Vzz_1e21_V_per_m2": 7.36, "asymmetry": 0.77, "Vzz_axis": "at 65° to its shortest bond (to S)", "isotope": "139La", "quadrupole_coupling_size_MHz": 36.7, "highest_NQR_line_MHz": 7.36}, "La9": {"Vzz_1e21_V_per_m2": 8.39, "asymmetry": 1.0, "isotope": "139La", "quadrupole_coupling_size_MHz": 41.8, "highest_NQR_line_MHz": 7.99}, "La10": {"Vzz_1e21_V_per_m2": 7.91, "asymmetry": 0.61, "Vzz_axis": "at 84° to its shortest bond (to S)", "isotope": "139La", "quadrupole_coupling_size_MHz": 39.4, "highest_NQR_line_MHz": 8.11}, "La11": {"Vzz_1e21_V_per_m2": 7.48, "asymmetry": 0.99, "isotope": "139La", "quadrupole_coupling_size_MHz": 37.3, "highest_NQR_line_MHz": 7.14}, "La12": {"Vzz_1e21_V_per_m2": 9.25, "asymmetry": 0.74, "Vzz_axis": "at 55° to its shortest bond (to S)", "isotope": "139La", "quadrupole_coupling_size_MHz": 46.1, "highest_NQR_line_MHz": 9.31}, "Sn": {"Vzz_1e21_V_per_m2": 1.71, "asymmetry": 0.31}, "Ge1": {"Vzz_1e21_V_per_m2": -1.76, "asymmetry": 0.74, "isotope": "73Ge", "quadrupole_coupling_size_MHz": 8.33, "highest_NQR_line_MHz": 1.32}, "Ge2": {"Vzz_1e21_V_per_m2": -2.94, "asymmetry": 0.49, "isotope": "73Ge", "quadrupole_coupling_size_MHz": 13.9, "highest_NQR_line_MHz": 2.27}, "Ge3": {"Vzz_1e21_V_per_m2": -2.47, "asymmetry": 0.51, "isotope": "73Ge", "quadrupole_coupling_size_MHz": 11.7, "highest_NQR_line_MHz": 1.91}, "Ge4": {"Vzz_1e21_V_per_m2": -3.5, "asymmetry": 0.29, "isotope": "73Ge", "quadrupole_coupling_size_MHz": 16.6, "highest_NQR_line_MHz": 2.75}, "S1": {"Vzz_1e21_V_per_m2": 13.5, "asymmetry": 0.12, "isotope": "33S", "quadrupole_coupling_size_MHz": 22.7, "highest_NQR_line_MHz": 11.4}, "S2": {"Vzz_1e21_V_per_m2": 13.9, "asymmetry": 0.12, "isotope": "33S", "quadrupole_coupling_size_MHz": 23.3, "highest_NQR_line_MHz": 11.7}, "S3": {"Vzz_1e21_V_per_m2": 2.47, "asymmetry": 0.99, "isotope": "33S", "quadrupole_coupling_size_MHz": 4.14, "highest_NQR_line_MHz": 2.38}, "S4": {"Vzz_1e21_V_per_m2": 9.08, "asymmetry": 0.11, "isotope": "33S", "quadrupole_coupling_size_MHz": 15.2, "highest_NQR_line_MHz": 7.63}, "S5": {"Vzz_1e21_V_per_m2": 8.93, "asymmetry": 0.1, "isotope": "33S", "quadrupole_coupling_size_MHz": 15.0, "highest_NQR_line_MHz": 7.5}, "S6": {"Vzz_1e21_V_per_m2": -2.7, "asymmetry": 0.89, "isotope": "33S", "quadrupole_coupling_size_MHz": 4.54, "highest_NQR_line_MHz": 2.55}, "S7": {"Vzz_1e21_V_per_m2": 13.6, "asymmetry": 0.08, "isotope": "33S", "quadrupole_coupling_size_MHz": 22.9, "highest_NQR_line_MHz": 11.5}, "S8": {"Vzz_1e21_V_per_m2": 13.7, "asymmetry": 0.06, "isotope": "33S", "quadrupole_coupling_size_MHz": 23.0, "highest_NQR_line_MHz": 11.5}, "S9": {"Vzz_1e21_V_per_m2": 8.78, "asymmetry": 0.17, "isotope": "33S", "quadrupole_coupling_size_MHz": 14.7, "highest_NQR_line_MHz": 7.4}, "S10": {"Vzz_1e21_V_per_m2": 2.84, "asymmetry": 0.93, "isotope": "33S", "quadrupole_coupling_size_MHz": 4.76, "highest_NQR_line_MHz": 2.7}, "S11": {"Vzz_1e21_V_per_m2": 9.0, "asymmetry": 0.1, "isotope": "33S", "quadrupole_coupling_size_MHz": 15.1, "highest_NQR_line_MHz": 7.56}, "S12": {"Vzz_1e21_V_per_m2": 2.62, "asymmetry": 0.9, "isotope": "33S", "quadrupole_coupling_size_MHz": 4.39, "highest_NQR_line_MHz": 2.47}, "S13": {"Vzz_1e21_V_per_m2": 13.4, "asymmetry": 0.08, "isotope": "33S", "quadrupole_coupling_size_MHz": 22.5, "highest_NQR_line_MHz": 11.3}, "S14": {"Vzz_1e21_V_per_m2": 13.7, "asymmetry": 0.07, "isotope": "33S", "quadrupole_coupling_size_MHz": 22.9, "highest_NQR_line_MHz": 11.5}, "S15": {"Vzz_1e21_V_per_m2": 13.3, "asymmetry": 0.06, "isotope": "33S", "quadrupole_coupling_size_MHz": 22.4, "highest_NQR_line_MHz": 11.2}, "S16": {"Vzz_1e21_V_per_m2": 14.0, "asymmetry": 0.07, "isotope": "33S", "quadrupole_coupling_size_MHz": 23.4, "highest_NQR_line_MHz": 11.7}, "S17": {"Vzz_1e21_V_per_m2": 14.4, "asymmetry": 0.1, "isotope": "33S", "quadrupole_coupling_size_MHz": 24.1, "highest_NQR_line_MHz": 12.1}, "S18": {"Vzz_1e21_V_per_m2": 12.9, "asymmetry": 0.05, "isotope": "33S", "quadrupole_coupling_size_MHz": 21.6, "highest_NQR_line_MHz": 10.8}, "S19": {"Vzz_1e21_V_per_m2": 14.1, "asymmetry": 0.05, "isotope": "33S", "quadrupole_coupling_size_MHz": 23.7, "highest_NQR_line_MHz": 11.8}, "S20": {"Vzz_1e21_V_per_m2": 13.3, "asymmetry": 0.12, "isotope": "33S", "quadrupole_coupling_size_MHz": 22.4, "highest_NQR_line_MHz": 11.2}, "S21": {"Vzz_1e21_V_per_m2": 14.0, "asymmetry": 0.15, "isotope": "33S", "quadrupole_coupling_size_MHz": 23.4, "highest_NQR_line_MHz": 11.8}, "S22": {"Vzz_1e21_V_per_m2": 13.2, "asymmetry": 0.12, "isotope": "33S", "quadrupole_coupling_size_MHz": 22.2, "highest_NQR_line_MHz": 11.1}, "S23": {"Vzz_1e21_V_per_m2": 13.8, "asymmetry": 0.02, "isotope": "33S", "quadrupole_coupling_size_MHz": 23.2, "highest_NQR_line_MHz": 11.6}, "S24": {"Vzz_1e21_V_per_m2": 14.2, "asymmetry": 0.02, "isotope": "33S", "quadrupole_coupling_size_MHz": 23.9, "highest_NQR_line_MHz": 11.9}, "S25": {"Vzz_1e21_V_per_m2": 2.83, "asymmetry": 0.96, "isotope": "33S", "quadrupole_coupling_size_MHz": 4.74, "highest_NQR_line_MHz": 2.71}, "S26": {"Vzz_1e21_V_per_m2": 8.57, "asymmetry": 0.15, "isotope": "33S", "quadrupole_coupling_size_MHz": 14.4, "highest_NQR_line_MHz": 7.22}, "S27": {"Vzz_1e21_V_per_m2": 2.59, "asymmetry": 0.96, "isotope": "33S", "quadrupole_coupling_size_MHz": 4.35, "highest_NQR_line_MHz": 2.48}, "S28": {"Vzz_1e21_V_per_m2": 9.17, "asymmetry": 0.11, "isotope": "33S", "quadrupole_coupling_size_MHz": 15.4, "highest_NQR_line_MHz": 7.71}}}, "ground_state": {"method": "r²SCAN", "program": "dft", "energy_above_hull_meV_per_atom": 0, "magnetic_order": "none"}, "notes_on_the_results": {"notes": ["Where the asymmetry is near 1, Vzz's sign and axis say little."]}, "run_times": {"this_property": ["r²SCAN single point with electric field gradients (45 atoms, 48 k-points): 84 s on 16 vCPUs (AMD EPYC)."]}}